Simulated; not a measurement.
{"formula": "CsRb2HTe", "space_group": "P4/mmm", "property": "Bader charges", "method": {"name": "r²SCAN+rVV10, with Bader's analysis of the density", "program": "our DFT code", "known_error": "In our tests on over 100 crystals, our DFT code's and VASP's mean charges of an element differed by 0.01 e in the median, and by about 0.3 e at most, in perchlorates, where our DFT code's match a calculation with all the electrons."}, "notes": ["A Bader charge is not an oxidation state: in a salt it's usually smaller, and in an alloy it also counts how the atoms share the space.", "Our own script averages the atoms' charges, and gives any maximum of the density on a bond between two like atoms of a non-metal or metalloid to those atoms.", "The values leave out spin–orbit coupling.", "The remaining notes are on the crystal's structure and ground state.", "The gap in r²SCAN+rVV10 is typically 20 to 30% too narrow, by our tests.", "With spin–orbit coupling a gap in r²SCAN+rVV10 is usually too narrow, so it needn't be nearer the real one than the gap without."], "values": {"mean_charges_e": {"Cs": 0.71, "Rb": 0.77, "H": -0.75, "Te": -1.5}, "mean_basin_volumes_Å3": {"Cs": 38.3, "Rb": 30.3, "H": 14.8, "Te": 67.0}}, "structure": {"cell": {"a": 5.614, "c": 5.734}, "sites": [["Cs", "1a", 0, 0, 0], ["Rb", "2e", 0, 0.5, 0.5], ["H", "1b", 0, 0, 0.5], ["Te", "1c", 0.5, 0.5, 0]], "relaxed_in": "r²SCAN+rVV10", "starting_structure": "a calculated one from the Alexandria database"}, "ground_state": {"method": "r²SCAN+rVV10", "program": "our DFT code", "energy_above_hull_meV_per_atom": 17, "magnetic_order": "none"}, "run_times": {"this_property": ["Our DFT code, r²SCAN+rVV10 single point with Bader charges (5 atoms, 200 k-points): 14 s on 4 vCPUs (Intel Xeon)."]}}